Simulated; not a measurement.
{"material": "amorphous Hf₅₄Sr₂₅Nb₂₁ oxide", "family": "amorphous high-κ oxides", "design": {"base": "Hf", "second": "Sr", "second_percent": 25, "third": "Nb", "third_percent": 21, "fourth": null, "fourth_percent": 0, "nitrogen": 0}, "nominal_atomic_percent": {"Hf": 18.91, "Nb": 7.36, "O": 64.97, "Sr": 8.76}, "method": "One cell of this glass, which learned potentials quenched from the melt and DFT then relaxed. One cell's values scatter about the glass's. Springs kept the hot anions from pairing. So fast a quench leaves more disorder than a real glass has, and the composition may really crystallise or unmix. VASP then calculated the cells in r²SCAN+rVV10 at one k-point, without spin. A cell counts as relaxed if no force is over 0.15 eV/Å. A learned potential proposes how the ions follow a strain or a field, and directions in which it slides are pinned. That can leave one cell's modulus a fifth too high. The moduli are Voigt's averages, an upper bound. Neighbours are counted within 1.32 times the cation's usual distance to its three nearest anions, and their means are over the cations. The mean bond length averages each kind of bond's median. The formation energy is from the elements' crystals and molecules, whose runs had their own cutoff and k-meshes, with no correction. The electrons' responses are plain r²SCAN's. The spectrum is of independent electrons on a finer mesh, with the empty bands raised by HSE06's shift. Tauc's line is fitted where α is 30,000 to 200,000 per cm, and no gap is given where it ends well below the cells' lowest transitions. The index is at 633 nm, from ε∞ in a finite field, with that spectrum's dispersion.", "check_against_measurements": {"summary": "Against measurements on dense films and bulk glasses of oxides and oxynitrides, this method's mean error, and its root-mean-square error in a change, were: density 1% low and 5% (45 cases); Young's modulus 18% low and 21% (29 cases); index 1% high and 3% (34 cases); dielectric constant κ 3% low and 37% (76 cases); Tauc gap 13% low and 23% (31 cases, and 1 with no value). Over amorphous materials of all sorts, they were 1% high and 2% for 50 bond lengths, and 1% high and 13% for 53 coordination numbers. No formation energy or thermal conductivity was compared.", "properties": {"density": {"bar": "met", "least_change_taken_as_resolved": "12%"}, "Young's modulus": {"bar": "missed, with an error in a change of 21% (23% among films), against a bar of 11% and 64% for predicting no change", "least_change_taken_as_resolved": "26%"}, "refractive index": {"bar": "missed, with an error in a change of 4.1% among films, against a bar of 3.5% and 19% for predicting no change", "least_change_taken_as_resolved": "7%"}, "dielectric constant κ": {"bar": "missed, with an error in a change of 37% (45% among films), against a bar of 15% and 90% for predicting no change", "least_change_taken_as_resolved": "57%"}, "Tauc gap": {"bar": "missed, with an error in a change of 23%, against a bar of 9% and 39% for predicting no change", "least_change_taken_as_resolved": "26%"}, "mean bond length": {"bar": "missed, with an error in a change of 2.7% among films, against a bar of 2% and 22% for predicting no change", "least_change_taken_as_resolved": "4%"}, "mean coordination number": {"bar": "missed, with an error in a change of 13% (15% among films), against a bar of 10% and 69% for predicting no change", "least_change_taken_as_resolved": "17%"}}}, "atoms_in_the_cell": {"Hf": 19, "Nb": 8, "O": 67, "Sr": 9}, "density_g_per_cm3": 6.773, "youngs_modulus_gpa": 88.412, "mean_coordination": 6.056, "mean_bond_length_angstrom": 2.194, "formation_energy_ev_per_atom": -3.45, "static_dielectric_constant": 16.631, "refractive_index": 1.976, "tauc_gap_ev": 4.945, "bulk_modulus_gpa": 80.604, "shear_modulus_gpa": 33.561, "electronic_dielectric_constant": 3.779, "hse06_gap_between_levels_at_gamma_ev": 4.364, "failures": [], "structure_from_the_learned_potential": {"cubic_cell_side_angstrom": 11.428, "positions_angstrom": {"Hf": [[4.158, 2.869, 10.072], [7.341, 4.63, 9.699], [10.251, 10.891, 1.483], [7.13, 6.231, 6.413], [6.8, 9.864, 1.929], [8.616, 9.281, 4.521], [11.258, 4.752, 9.804], [10.554, 2.646, 1.107], [4.636, 6.107, 8.496], [6.429, 7.095, 0.288], [1.228, 0.986, 10.328], [1.479, 6.829, 7.21], [9.461, 11.066, 9.899], [4.864, 10.654, 11.127], [2.06, 10.256, 1.378], [6.646, 1.601, 8.602], [4.18, 7.77, 2.353], [2.381, 9.034, 9.466], [10.056, 1.197, 4.61]], "Nb": [[8.597, 5.052, 1.374], [1.851, 1.928, 3.502], [3.705, 0.539, 7.924], [9.344, 3.021, 6.995], [4.1, 6.451, 5.089], [0.881, 8.497, 4.018], [6.876, 0.356, 5.258], [9.973, 7.755, 8.129]], "O": [[8.065, 1.122, 4.091], [0.258, 9.729, 2.336], [2.997, 7.344, 8.541], [9.244, 4.75, 10.311], [9.593, 0.884, 0.093], [8.458, 6.914, 0.761], [8.587, 3.084, 1.132], [4.344, 8.195, 4.469], [2.737, 0.92, 6.451], [2.213, 10.938, 8.733], [8.473, 4.735, 6.447], [10.018, 3.196, 5.13], [0.231, 2.799, 10.79], [0.865, 5.582, 11.178], [10.11, 10.588, 4.842], [5.295, 1.023, 4.571], [9.901, 9.72, 11.273], [7.708, 10.23, 6.122], [9.729, 1.177, 6.679], [4.708, 2.276, 7.881], [4.44, 6.709, 0.72], [2.552, 0.268, 2.902], [10.402, 1.226, 2.593], [3.817, 4.732, 9.675], [1.049, 5.222, 8.199], [5.709, 5.485, 5.05], [7.599, 11.405, 9.21], [4.159, 9.698, 1.536], [8.162, 2.966, 8.604], [7.996, 5.147, 3.045], [6.459, 9.15, 11.354], [6.631, 10.136, 3.912], [7.045, 1.767, 6.593], [2.48, 2.078, 9.155], [6.177, 0.112, 1.048], [0.64, 0.246, 0.707], [5.414, 7.298, 6.936], [2.935, 11.345, 11.258], [2.961, 3.047, 4.419], [2.179, 8.292, 2.564], [9.661, 9.603, 8.349], [10.831, 6.948, 6.671], [1.058, 2.942, 2.164], [5.069, 10.995, 7.102], [3.319, 5.525, 6.639], [10.574, 6.856, 9.58], [6.196, 4.86, 7.883], [4.981, 0.736, 9.751], [4.36, 9.401, 9.635], [0.844, 8.579, 8.093], [0.665, 1.503, 4.88], [6.83, 4.969, 0.289], [1.744, 7.073, 5.138], [3.958, 2.881, 0.552], [8.733, 9.816, 2.425], [1.612, 8.92, 11.259], [3.631, 5.959, 3.347], [8.179, 7.206, 7.969], [10.526, 7.968, 3.97], [6.184, 6.6, 9.754], [10.458, 4.718, 1.678], [6.242, 2.948, 10.155], [10.811, 3.42, 7.976], [8.127, 7.457, 5.175], [1.437, 9.807, 5.114], [6.207, 7.935, 2.247], [11.169, 0.376, 9.212]], "Sr": [[6.572, 9.244, 8.193], [6.285, 2.476, 1.35], [2.658, 4.836, 1.096], [5.148, 3.193, 5.697], [9.879, 5.597, 4.545], [1.649, 3.202, 6.87], [0.164, 10.802, 6.982], [3.809, 10.572, 4.771], [10.975, 7.541, 0.488]]}}, "structure_relaxed_by_dft": {"cubic_cell_side_angstrom": 11.37, "positions_angstrom": {"Hf": [[4.137, 2.856, 10.049], [7.303, 4.631, 9.659], [10.188, 10.828, 1.469], [7.074, 6.16, 6.352], [6.727, 9.845, 1.922], [8.576, 9.225, 4.482], [11.206, 4.716, 9.762], [10.483, 2.627, 1.093], [4.592, 6.062, 8.454], [6.397, 7.072, 0.286], [1.203, 0.972, 10.261], [1.475, 6.769, 7.172], [9.387, 10.998, 9.843], [4.862, 10.614, 11.052], [2.067, 10.206, 1.36], [6.61, 1.624, 8.571], [4.176, 7.733, 2.354], [2.353, 9.001, 9.407], [10.038, 1.184, 4.582]], "Nb": [[8.537, 5.025, 1.384], [1.863, 1.918, 3.449], [3.709, 0.518, 7.911], [9.269, 2.984, 6.954], [4.066, 6.437, 5.077], [0.868, 8.496, 3.993], [6.848, 0.37, 5.248], [9.928, 7.678, 8.086]], "O": [[8.047, 1.136, 4.079], [0.256, 9.68, 2.33], [2.981, 7.325, 8.489], [9.199, 4.733, 10.305], [9.54, 0.878, 0.084], [8.419, 6.89, 0.78], [8.517, 3.063, 1.114], [4.351, 8.173, 4.449], [2.797, 0.954, 6.413], [2.151, 10.882, 8.633], [8.376, 4.634, 6.326], [10.076, 3.167, 5.121], [0.224, 2.782, 10.724], [0.855, 5.545, 11.153], [10.095, 10.507, 4.81], [5.294, 1.066, 4.509], [9.839, 9.654, 11.215], [7.684, 10.175, 6.081], [9.671, 1.14, 6.64], [4.696, 2.292, 7.869], [4.414, 6.699, 0.699], [2.582, 0.26, 2.857], [10.337, 1.219, 2.573], [3.79, 4.734, 9.695], [1.073, 5.162, 8.18], [5.663, 5.434, 4.998], [7.525, 11.344, 9.171], [4.179, 9.672, 1.526], [8.129, 2.976, 8.592], [7.89, 5.084, 3.046], [6.426, 9.129, 11.274], [6.559, 10.113, 3.905], [7.052, 1.802, 6.566], [2.471, 2.055, 9.103], [6.152, 0.162, 1.026], [0.637, 0.248, 0.708], [5.361, 7.248, 6.867], [2.908, 11.252, 11.149], [2.959, 3.056, 4.354], [2.193, 8.289, 2.568], [9.553, 9.518, 8.311], [10.787, 6.845, 6.629], [1.036, 2.923, 2.131], [5.123, 11.003, 7.039], [3.301, 5.465, 6.63], [10.524, 6.804, 9.551], [6.15, 4.826, 7.836], [4.94, 0.77, 9.707], [4.338, 9.431, 9.492], [0.797, 8.516, 8.061], [0.713, 1.429, 4.837], [6.771, 4.967, 0.289], [1.773, 7.054, 5.116], [3.914, 2.822, 0.592], [8.667, 9.786, 2.418], [1.602, 8.851, 11.205], [3.625, 5.936, 3.315], [8.155, 7.053, 7.94], [10.469, 7.912, 3.932], [6.141, 6.603, 9.688], [10.39, 4.702, 1.736], [6.203, 2.96, 10.128], [10.718, 3.404, 7.964], [8.101, 7.412, 5.164], [1.462, 9.78, 5.106], [6.198, 7.897, 2.236], [11.081, 0.377, 9.147]], "Sr": [[6.577, 9.171, 8.151], [6.217, 2.495, 1.488], [2.67, 4.832, 1.091], [5.099, 3.188, 5.692], [9.825, 5.546, 4.492], [1.598, 3.156, 6.817], [0.148, 10.734, 6.954], [3.82, 10.546, 4.73], [10.917, 7.483, 0.527]]}}, "run_times": ["melt and quench on the learned potential PET-MAD-S 1.6 (with VASP's single points, to correct its pressure), 6 runs (99 to 103 atoms): 7,680 to 11,739 s each on 4 vCPUs (AMD EPYC).", "r²SCAN+rVV10 relaxation in VASP, 6 runs (99 to 103 atoms): 379 to 6,124 s each on 16 vCPUs (AMD EPYC, Intel Xeon).", "r²SCAN response to a field in VASP, 4 runs (99 to 103 atoms): 1,196 to 3,044 s each on 16 vCPUs (AMD EPYC, Intel Xeon).", "r²SCAN+rVV10 force constants in VASP, 4 runs (99 to 103 atoms): 900 to 1,070 s each on 16 vCPUs (AMD EPYC, Intel Xeon).", "r²SCAN+rVV10 elastic constants in VASP, 6 runs (99 to 103 atoms): 1,182 to 3,191 s each on 16 vCPUs (AMD EPYC, Intel Xeon).", "HSE06 levels in VASP, 4 runs (99 to 103 atoms): 307 to 427 s each on 16 vCPUs (AMD EPYC, Intel Xeon).", "r²SCAN optical spectrum in VASP, 4 runs (99 to 103 atoms): 639 to 1,427 s each on 16 vCPUs (AMD EPYC, Intel Xeon)."]}